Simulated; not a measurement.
{"formula": "K3TlBr6", "space_group": "P2_1/c", "property": "effective masses", "method": {"name": "r²SCAN+rVV10 without spin–orbit coupling or phonons, as the bare bands' conductivity masses, averaged over each edge's carriers at 300 K", "program": "The DFT code and BoltzTraP2 26.3.1", "known_error": "We have no test on bands as narrow as its holes', whose masses depend strongly on the functional, and whose real carriers often hop as small polarons, while in our tests the electrons' masses of 12 semiconductors were 8% off HSE06's."}, "notes": ["A carrier's mass is the harmonic mean over directions.", "The distance to the next band is the least at one k-point, among the states within 0.1 eV of the edge.", "A density-of-states mass gives the effective density of states at 300 K, and can lie under the conductivity mass where a band isn't parabolic.", "Spin–orbit coupling on its heavy atoms can change the masses markedly.", "Coordinates of k are in the reciprocal axes of the conventional cell.", "The remaining notes are on the crystal's structure and ground state.", "The gap of a halide in r²SCAN+rVV10 is typically 25 to 35% too narrow, by our tests."], "caution": "The crystal's structure or ground state is in some doubt; see the notes after the results.", "values": {"electron_mass_mₑ": 1.7, "electron_masses_by_direction_mₑ": {"along b": 1.5, "at 15° from c": 1.5, "at 15° from the normal to the bc plane": 2.0}, "electron_density_of_states_mass_mₑ": 1.3, "effective_density_of_conduction_states_at_300_K_per_cm3": 3.8e+19, "conduction_bottom_at": "Γ", "distance_to_the_next_conduction_band_eV": 0.03, "hole_mass_mₑ": 12, "hole_masses_by_direction_mₑ": {"normal to the ab plane": 5.4, "along b": 26, "along a": 30}, "hole_density_of_states_mass_mₑ": 11, "effective_density_of_valence_states_at_300_K_per_cm3": 9.7e+20, "valence_top_at": "zone-boundary point k = (0.5, 0, 0)", "distance_to_the_next_valence_band_eV": 0.0}, "structure": {"cell": {"a": 7.476, "b": 8.321, "c": 13.072, "beta": 123.1}, "sites": [["K", "2a", 0, 0, 0], ["K", "4e", 0.2073, 0.0967, 0.7488], ["Tl", "2d", 0.5, 0, 0.5], ["Br", "4e", 0.1378, 0.1664, 0.4432], ["Br", "4e", 0.2745, 0.7108, 0.4288], ["Br", "4e", 0.4067, 0.05, 0.2682]], "relaxed_in": "r²SCAN+rVV10", "starting_structure": "a calculated one from the Alexandria database"}, "ground_state": {"method": "r²SCAN+rVV10", "program": "dft", "energy_above_hull_meV_per_atom": 4, "magnetic_order": "none"}, "notes_on_the_results": {"notes": ["The remaining notes are on the crystal's structure and ground state.", "Learned potentials relaxed some other structures of this formula and put them higher, and DFT didn't calculate them, so one may still be lower."]}, "run_times": {"this_property": ["r²SCAN+rVV10 single point with band energies, 5 runs (20 atoms, 18 k-points): from 8 s (bands at 32 k-points) to 33 s (bands at 320 k-points) on 16 vCPUs (AMD EPYC), summing to 1.8 min.", "BoltzTraP2, band interpolation and Boltzmann transport (20 atoms, 18 bands, 393 irreducible k-points): 8 s on 4 vCPUs (AMD EPYC).", "Together these used 30 vCPU-minutes."]}}